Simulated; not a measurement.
{"step": "SiCl3I* → SiCl3* + I*", "face": "tetragonal WSi₂(112)", "about": "Part of a network of reactions for the thermal atomic layer deposition of WSi2 on itself. The slab was cut from the crystal at rev-vdW-DF2's lattice (a = 3.226, c = 7.858 Å), and is 8.4 Å thick, with its lowest 57% of atoms held and Si outermost. In rev-vdW-DF2 it had the lowest surface energy of 19 endings of 9 low-index faces that aren't polar, each in its smallest cell, at chemical potentials midway between those of the film's equilibria with its two neighbouring solids. In rev-vdW-DF2's tests of this slab with Cl, CO and an adatom, a finer k-mesh than the energies' moved an energy of adsorption by up to 0.005 eV (0.3%), a wider cell (where the site was the same) by 0.04 eV (2.4%), and more held layers by 0.09 eV (5.5%), where the percentages are of those energies' mean size. Its outer atoms shift off their symmetric places, in patterns that lie within 0.02 eV a cell of one another. The film is taken to be this form of the crystal, though it may grow in another, or be amorphous.", "method": "Plane-wave PAW DFT in our DFT code. rev-vdW-DF2 made the structures and vibrations, from starts that learned potentials proposed, and r²SCAN+rVV10, optB88-vdW and RPBE are single points on those structures. optB88-vdW is close kin to rev-vdW-DF2, so their agreement shows little, and RPBE has no dispersion, so it binds large fragments too weakly. A star marks what is adsorbed. Each fragment is alone in its cell on a clean face, where a film that grows is crowded and rough. Energies are electronic, with no zero-point energy unless they say so. The slab is W24Si60, with its lowest 48 atoms held, in a cell of 1.24 nm² by 27.5 Å, with a dipole correction. Its k-mesh is 2×2 shifted for structures and 3×3 for energies, which are extrapolated from a Gaussian smearing of 0.2 eV. Each energy had a search for lower electronic states. rev-vdW-DF2's also tested for a magnet, and the other methods have spin only where it found one. Wavenumbers are with the slab held still, so by the reduced mass the stretch of a bond to one of its atoms is too low, by up to about half where that atom is much the lighter. Reactants and products are each at their lowest found, and apart, from runs that aren't among those timed here. For a metal complex that any cycle doses, a whole silane, H2, O2, O3 and N2O, that is only among the forms in which it lands from the gas. Free molecules and solids were relaxed in rev-vdW-DF2 too, in cells and meshes of their own, and each method has one cutoff for them and the slab. Atoms count as bonded within 1.22 times the sum of their covalent radii plus 0.1 Å, and hollows of different stacking aren't told apart.", "search": "The learned potential PET-MAD began 18 scans and 40 guesses with the bonds half made, and refined the lowest, which it also tried at 24 other places. Another learned potential climbed from 32 copies of the lowest tops. DFT tried 3 of the lowest paths, and a lower one may exist. Moves between sites and conformers are taken to be faster than the step. One calculator jumped between all these structures, which is the likely cause of any warning on its trajectory's energy.", "known_errors": ["Against 15 barriers of small molecules on Ru, Rh, Ir and NiAl, derived from measurements (three are those of functionals that match molecular beams, one of them RPBE), the mean absolute error was 0.41 eV (46% of the mean size) in rev-vdW-DF2, 0.50 (55%) in r²SCAN+rVV10, 0.35 (39%) in optB88-vdW and 0.16 (18%) in RPBE. On average rev-vdW-DF2 put the 7 from the gas 0.56 eV (77%) too low, the 5 splittings on the surface 0.29 eV (31%) too low and the 3 recombinations 0.28 eV (22%) too high. In rev-vdW-DF2, 29 differences between them of over 0.2 eV (0.87 on average) were 58% off, and 86% had the right sign. So rev-vdW-DF2 missed our pass mark (0.2 eV and 25%, with differences under 50% off and 85% right in sign). RPBE met it. Trends between faces are barely tested. No measured case had a halogen, a precursor or a large ligand, or was on Mo or a silicide.", "A random 162 steps were searched again on PET-MAD alone, about three times as hard and from another seed. In rev-vdW-DF2 its top was over 0.1 eV lower (about 14% of a typical barrier) in 24, and that much higher in 11. Only 10 of the lower ones were converged saddles that lead to the products, and those were at most 0.5 eV lower.", "As a test of the program alone, VASP made r²SCAN+rVV10 single points on the same structures for 1099 steps of smaller fragments without spin. Its barriers differed from our DFT code's by a mean 0.004 eV (0.6% of their mean size), and by at most 0.03."], "outcome": "The top is a saddle that was converged on DFT's forces, with a negative curvature along its mode. DFT relaxations from its two sides gave the structures before and after it. Those could stop at 0.05 eV/Å, so either may be a shelf and no true minimum.", "top_above_the_reactants_eV": {"rev-vdW-DF2": 0.32, "r²SCAN+rVV10": 0.43, "optB88-vdW": 0.32, "RPBE": 0.56, "range": "0.24 eV, 59% of their mean size (0.11 eV without RPBE)"}, "top_above_the_free_molecule_eV": {"rev-vdW-DF2": -0.2, "r²SCAN+rVV10": -0.11, "optB88-vdW": -0.31, "RPBE": 0.79, "range": "1.10 eV, 312% of their mean size (0.20 eV without RPBE)", "signs": "differ, but only by RPBE's"}, "reaction_energy_eV": {"rev-vdW-DF2": -1.65, "r²SCAN+rVV10": -1.8, "optB88-vdW": -1.65, "RPBE": -1.6, "range": "0.20 eV, 12% of their mean size (0.15 eV without RPBE)", "signs": "agree"}, "rates": {"about": "By transition-state theory, at kT/h over the highest in free energy of the top and the two sides, with no tunnelling, diffusion or count of equivalent paths. Where two fragments meet, a constant is per site, and is to be multiplied by both coverages. The adsorbate's atoms vibrate harmonically on a rigid slab, with imaginary modes and those under 50 cm⁻¹ raised to that, which understates the entropy of what is loosely bound.", "°C": [200, 300, 400], "forward": {"rev-vdW-DF2_zero_point_change_to_the_top_eV": -0.02, "rev-vdW-DF2_prefactor_over_the_top_at_300_°C_per_s": "2.3e+12", "log10_rate_constant_per_s": {"rev-vdW-DF2": [9.1, 9.7, 10.1], "r²SCAN+rVV10": [7.9, 8.7, 9.3], "optB88-vdW": [9.1, 9.7, 10.1], "RPBE": [6.6, 7.7, 8.4], "range": [2.5, 2.0, 1.7], "range_without_RPBE": [1.2, 1.0, 0.8]}}, "backward": {"rev-vdW-DF2_zero_point_change_to_the_top_eV": -0.01, "rev-vdW-DF2_prefactor_over_the_top_at_300_°C_per_s": "2.5e+12", "log10_rate_constant_per_s": {"rev-vdW-DF2": [-8.5, -4.8, -2.3], "r²SCAN+rVV10": [-11.2, -7.1, -4.2], "optB88-vdW": [-8.6, -4.9, -2.3], "RPBE": [-10.4, -6.4, -3.6], "range": [2.7, 2.3, 1.9], "range_without_RPBE": [2.7, 2.3, 1.9]}}, "from_the_gas": {"about": "Of an ideal gas that is trapped at every collision, and then either leaves or takes this step, on 15 sites a nm².", "collisions_per_site_and_s_at_10_Pa": [5000.0, 4500.0, 4200.0], "log10_chance_per_collision": {"rev-vdW-DF2": [-2.7, -2.8, -2.9], "r²SCAN+rVV10": [-3.7, -3.7, -3.6], "optB88-vdW": [-1.5, -1.9, -2.1], "RPBE": [-13.2, -11.6, -10.4], "range": [11.7, 9.7, 8.3], "range_without_RPBE": [2.2, 1.8, 1.5]}}}, "in_rev-vdW-DF2": {"apart": {"SiCl3I*": "no bond to the slab", "SiCl3*": "Si to 1 Si", "I*": "I to 1 Si"}, "along_the_path": {"before": {"eV_against_the_top_on_the_structures_mesh": -0.32, "parting_Si2–I5_Å": 2.44, "bonded": "no bond to the slab"}, "top": {"eV_against_the_top_on_the_structures_mesh": 0.0, "parting_Si2–I5_Å": 2.54, "bonded": "Si to 1 Si"}, "after": {"eV_against_the_top_on_the_structures_mesh": -1.86, "parting_Si2–I5_Å": 5.25, "bonded": "Si to 1 Si; I to 1 Si"}}, "at_the_top": {"bonds_to_the_slab_Å": {"Si2–Si(s)": [2.92]}, "own_bonds_Å": {"Cl1–Si2": 2.09, "Si2–Cl3": 2.08, "Si2–Cl4": 2.09, "Si2–I5": 2.54}, "bader_charge_e": -0.24, "bader_charges_e": {"Cl1": -0.73, "Si2": 2.28, "Cl3": -0.73, "Cl4": -0.72, "I5": -0.35}, "work_function_eV": {"clean": 4.63, "with_it": 5.32}, "largest_move_of_a_slab_atom_Å": 0.14, "wavenumbers_cm-1": "86i 13 21 27 42 55 89 117 136 150 199 266 437 479 522", "structure_Å": "Cl1 0.00 0.00 2.57; Si2 -2.03 0.16 3.05; Cl3 -3.02 -1.66 2.90; Cl4 -1.86 0.33 5.12; I5 -3.38 2.28 2.70; Si(s) -2.26 0.12 0.14"}}, "notes": ["SiCl3I* is taken as it lands from the gas, with no full bond from its Si to the slab. A form with one may be much lower, and may be the one in which it lands on another face.", "In RPBE the reactant lies above the free molecule at this structure, so that method's rates here mean little."], "run_times": ["a search for a fragment's poses with the learned potential PET-MAD (89 atoms): 413 s on 16 vCPUs (AMD EPYC).", "a search for a step's saddles with the learned potential PET-MAD (89 atoms): 1,593 s on 16 vCPUs (AMD EPYC).", "rev-vdW-DF2 search for a saddle and its ends in our DFT code, with the learned potential PET-MAD choosing the steps (89 atoms): 725 s on 16 vCPUs (AMD EPYC).", "rev-vdW-DF2 relaxation of a slab in our DFT code (84 atoms): 26 s on 16 vCPUs (AMD EPYC).", "rev-vdW-DF2 single point on a slab in our DFT code, with a search for lower electronic states, 3 runs (84 to 89 atoms): 15 to 545 s each on 16 vCPUs (AMD EPYC, Intel Xeon).", "r²SCAN+rVV10 single point on a slab in our DFT code, with a search for lower electronic states, 2 runs (84 to 89 atoms): 90 to 189 s each on 16 vCPUs (AMD EPYC, Intel Xeon).", "optB88-vdW single point on a slab in our DFT code, with a search for lower electronic states, 2 runs (84 to 89 atoms): 30 to 123 s each on 16 vCPUs (AMD EPYC, Intel Xeon).", "RPBE single point on a slab in our DFT code, with a search for lower electronic states, 2 runs (84 to 89 atoms): 29 to 39 s each on 16 vCPUs (AMD EPYC, Intel Xeon).", "searches for saddles and their ends with a learned potential, and not DFT (89 atoms): 19 s on one shared H100.", "rev-vdW-DF2 force constants of an adsorbate by finite differences in our DFT code (89 atoms): 1,150 s on 16 vCPUs (Intel Xeon)."]}